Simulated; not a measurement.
{"formula": "Cr2ZrO7", "space_group": "Pnnm", "property": "band gap", "method": {"name": "HSE06, without phonons or spin–orbit coupling", "program": "dft", "known_error": "In our tests on 44 magnetic insulators of 3d metals, HSE06 missed the measured gap, mostly an edge of absorption, by 0.7 eV on average, and was usually too wide."}, "notes": ["The least direct gap is taken within one spin.", "HSE06's band edges were sought on its k-mesh, at points where the ground state's bands lie at or near their edges, and where its own levels pointed to a narrower gap. So a place that symmetry doesn't fix is usually taken from those bands, and is only rough.", "HSE06 can hold up moments and open a false gap in a compound that is really a metal, as many with one d electron or a mixed valence are.", "Coordinates of k are in the reciprocal axes of the conventional cell.", "The remaining notes are on the crystal's structure and ground state.", "r²SCAN+U can choose the wrong magnetic order, or give one to a crystal that really has none."], "caution": "The crystal's structure or ground state is in some doubt; see the notes after the results.", "values": {"band_gap_eV": 0.35, "gap_type": "indirect", "valence_top_at": "near k = (0.23, 0, 0)", "conduction_bottom_at": "zone-boundary point k = (0.5, 0.5, 0)", "least_direct_gap_eV": 0.51, "least_direct_gap_at": "zone-boundary point k = (0.5, 0.5, 0)", "sizes_of_the_largest_moments_within_atomic_spheres_μB": {"Cr": 0.84, "O": 0.2}}, "structure": {"cell": {"a": 7.205, "b": 8.91, "c": 5.695}, "sites": [["Cr", "4g", 0.1949, 0.3885, 0], ["Zr", "2a", 0, 0, 0], ["O", "2c", 0, 0.5, 0], ["O", "4g", 0.1279, 0.209, 0], ["O", "8h", 0.1823, 0.9272, 0.2584]], "relaxed_in": "r²SCAN+U (U = 1 eV on Cr)", "starting_structure": "a calculated one from the Open Quantum Materials Database"}, "ground_state": {"method": "r²SCAN+U", "program": "dft", "energy_above_hull_meV_per_atom": 119, "band_gap_eV": 0.0, "magnetic_order": "ferromagnetic"}, "notes_on_the_results": {"notes": ["Both edges belong to the majority spin.", "The remaining notes are on the crystal's structure and ground state.", "The gap depends on the magnetic order: on the k-points of the final runs in r²SCAN+U, an order with opposed spins at +5.0 meV per Cr has a gap of about 0.4 eV, where the given order has none.", "The crystal comes out as a metal with its U, which suits insulators: a U favours moments, and an order of charges or orbitals that would open a gap can be missed."]}, "run_times": {"this_property": ["HSE06 single point with band energies, 5 runs (20 atoms, 54 k-points, spin-polarised): from 73 s (bands at 6 k-points) to 1.7 min (bands at 5 k-points) on 16 vCPUs (AMD EPYC), summing to 7.0 min.", "HSE06 single point with band energies (20 atoms, 54 k-points, bands at 10 k-points, spin-polarised): 70 s on 32 vCPUs (AMD EPYC).", "PBEsol+U single point, 4 runs (20 atoms, 8 k-points, spin-polarised): 9 to 13 s each on 4 vCPUs (AMD EPYC), summing to 42 s.", "PBEsol+U search for the lowest filling of the orbitals (20 atoms, 8 k-points, spin-polarised, light settings): 85 s on 4 vCPUs (AMD EPYC).", "Together these used 2.6 vCPU-hours."]}}